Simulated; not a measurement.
{"formula": "AgAuP3", "space_group": "C2/m", "property": "surface energy and band edges", "of": {"face": "(1 1 1)", "terminations": ["Ag, with P at 0.69 Å beneath it as cut", "P, with P at 0.37 Å and Au at 0.49 Å beneath it as cut"]}, "method": {"name": "r²SCAN on a slab, with HSE06 for the band edges that are marked so", "program": "dft", "known_error": "We haven't tested such a face's values against measurement."}, "notes": ["The surface stress is rough: in our test on one face of a metal, it went from 0.8 to 1.9 N/m with the mesh and the thickness.", "The cut breaks 3.1 P–P (2.19 Å) and 1.6 Ag–P (2.41 Å) bonds per nm², besides 6.2 Au–P (3.12 Å) and 1.6 Ag–Ag (2.91 Å) contacts, for the two new faces together.", "The slab's two sides differ, so its energy and stress are their means, and any pair of numbers is in the order of the terminations.", "The slab is bare and stoichiometric. A learned potential (PET-OMat) chose its cut and starting positions, from which r²SCAN relaxed it, with its middle held. A reconstruction may have been missed.", "The values leave out spin–orbit coupling."], "caution": "Some of these results are doubtful; see the notes after them.", "values": {"mean_surface_energy_J_per_m2": 0.62, "ionisation_energy_eV": null, "electron_affinity_eV": null, "mean_tensile_surface_stress_averaged_over_directions_N_per_m": 0.5, "outer_atoms_move_out_from_slab_middle_A": [{"Ag": -0.93}, {"P": -0.18}]}, "structure": {"cell": {"a": 5.829, "b": 14.81, "c": 4.727, "beta": 106.85}, "sites": [["Ag", "4e", 0.25, 0.25, 0], ["Au", "4h", 0, 0.1096, 0.5], ["P", "4i", 0.3171, 0, 0.0335], ["P", "8j", 0.1671, 0.3802, 0.681]], "relaxed_in": "r²SCAN", "starting_structure": "a calculated one, made by putting other elements into a structure from the Materials Project or the Crystallography Open Database and relaxing it with the learned potential PET-OMat", "slab": {"atoms": 60, "thickness_A": 18.2, "surface_cell": {"a": 7.96, "b": 8.5, "gamma": 71.9}}}, "ground_state": {"method": "r²SCAN", "program": "dft", "energy_above_hull_meV_per_atom": 7, "magnetic_order": "none"}, "notes_on_the_results": {"notes": ["Once relaxed, the slab seems to have an electric field inside, which tilts its levels from one face to the other. So its levels are unreliable, and aren't given as values.", "Relaxing moves Ag atoms by up to 1.2 Å, so the values are of a face that has rearranged, and may no longer end as it was cut.", "The slab has next to no gap, because its faces have states of their own or charge passes between them. Moments or a larger reconstruction could open a gap and lower the energy.", "Another cut of this face gives 0.59 J/m².", "The remaining notes are on the crystal's structure and ground state.", "The crystal lies 7 meV per atom above another structure of this formula, one from our own calculations in space group C2/m too but with its atoms arranged differently.", "In r²SCAN, a gap as narrow as this crystal's is often half the real one, or less."]}, "run_times": {"this_property": ["The learned potential PET-OMat, first guess at the structure, which DFT may not use (10 atoms): 12 s on 4 vCPUs (AMD EPYC).", "The learned potential PET-OMat, screening and relaxations of candidate slabs, 3 runs (at most 128 atoms): from 1.8 min (1 face) to 6.8 min (13 faces) on 16 vCPUs (AMD EPYC), summing to 11 min.", "r²SCAN single point, 17 runs: from 12 s (20 atoms, 96 k-points) to 2.9 min (60 atoms, 49 k-points, cell with vacuum) on 16 vCPUs (AMD EPYC), summing to 19 min.", "r²SCAN single point, 5 runs: from 13 s (10 atoms, 150 k-points) to 47 s (20 atoms, 30 k-points, cell with vacuum) on 4 vCPUs (AMD EPYC), summing to 1.9 min.", "r²SCAN relaxation in a fixed cell, 10 runs (cell with vacuum): from 26 s (30 atoms, 16 k-points, 6 steps) to 2.8 min (120 atoms, 6 k-points, 7 steps) on 16 vCPUs (AMD EPYC), summing to 13 min.", "r²SCAN single point with band energies, 3 runs (cell with vacuum): from 58 s (30 atoms, 30 k-points, bands at 38 k-points) to 4.4 min (120 atoms, 8 k-points, bands at 17 k-points) on 16 vCPUs (AMD EPYC), summing to 8.6 min.", "r²SCAN single point with band energies, 2 runs (10 atoms, 90 k-points, bands at 1 k-point): 9 s each on 4 vCPUs (AMD EPYC).", "HSE06 single point with band energies (10 atoms, 90 k-points, bands at 5 k-points): 32 s on 16 vCPUs (AMD EPYC).", "HSE06 single point, 4 runs (cell with vacuum): from 38 s (20 atoms, 12 k-points) to 5.3 min (80 atoms, 4 k-points) on 16 vCPUs (AMD EPYC), summing to 11 min.", "Together these used 17 vCPU-hours.", "These runs were for 5 cuts of its faces together."]}}